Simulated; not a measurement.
{"formula": "Ba2Sn3S8", "space_group": "C2/m", "property": "band gap under pressure", "method": {"name": "r²SCAN+rVV10, from cells of slightly less and more volume with the shape and atoms relaxed, at 0 K", "program": "dft", "known_error": "In our tests of r²SCAN on nine mostly stiff crystals without moments, the gap's dE/d ln V was on average 1.0 eV from the measured one and its dE/dP 7 meV per GPa, though a soft crystal's error per GPa can be many times that."}, "notes": ["The slopes leave out spin–orbit coupling, which can change them.", "The remaining notes are on the crystal's structure and ground state.", "The gap in r²SCAN+rVV10 is typically 20 to 30% too narrow, by our tests."], "caution": "Some of these results are doubtful; see the notes after them.", "structure": {"cell": {"a": 14.926, "b": 7.628, "c": 6.589, "beta": 108.4}, "sites": [["Ba", "4i", 0.2679, 0, 0.8303], ["Sn", "2a", 0, 0, 0], ["Sn", "4h", 0, 0.2596, 0.5], ["S", "4i", 0.1004, 0, 0.4006], ["S", "4i", 0.386, 0, 0.5208], ["S", "8j", 0.0977, 0.2309, 0.8912]], "relaxed_in": "r²SCAN+rVV10", "starting_structure": "a calculated one from the Alexandria database"}, "values": {"gap_slope_with_pressure_meV_per_GPa": 53.0, "gap_slope_with_log_volume_eV": -2.61, "least_direct_gap_slope_with_log_volume_eV": -0.1, "hydrostatic_bulk_modulus_GPa": 49.3}, "ground_state": {"method": "r²SCAN+rVV10", "program": "dft", "energy_above_hull_meV_per_atom": 75, "band_gap_eV": 1.37, "band_gap_with_spin_orbit_eV": 1.37, "magnetic_order": "none"}, "notes_on_the_results": {"notes": ["With 2% less and more volume (steps of 0.02 in ln V), and the shape and atoms relaxed, the pressure changes by +1.02 and −0.95 GPa, which is a bulk modulus of 49.3 GPa. Each 1% of volume changes a by 0.42%, b by 0.43% and c by 0.19%, and the angles too.", "The r²SCAN+rVV10 gap changes by +49 meV when squeezed and by −56 meV when stretched, so dE/d ln V is −2.61 eV and dE/dP is 53.0 meV per GPa.", "The least direct gap changes by +2 meV when squeezed and by −2 meV when stretched, so its dE/d ln V is −0.10 eV and its dE/dP is 1.9 meV per GPa.", "Its elastic constants didn't settle whether the structure is mechanically stable, and these results are for it with its symmetry kept.", "A slope of under 1 eV in the volume is within the method's error, so even its sign is unsure."]}, "run_times": {"this_property": ["r²SCAN+rVV10 relaxation in a fixed cell, 7 runs (13 atoms, 120 k-points): from 10 s (1 step) to 21 s (5 steps) on 16 vCPUs (AMD EPYC), summing to 1.8 min.", "r²SCAN+rVV10 single point with band energies, 3 runs (13 atoms, 30 k-points, bands at 35 k-points): 8 s each on 16 vCPUs (AMD EPYC), summing to 24 s.", "Together these used 35 vCPU-minutes."]}}